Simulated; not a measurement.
{"fragment": "cyclo[C(CH3)CH2CH2CH2CH]", "formula": "C6H10", "face": "Ru(0001)", "about": "Part of a network of reactions for the thermal atomic layer deposition of Ru on itself. The slab was cut from the crystal at rev-vdW-DF2's lattice (a = 2.711, c = 4.276 Å), and is 6.4 Å thick, with its lowest 50% of atoms held. In rev-vdW-DF2's tests of this slab with Cl, CO and an adatom, a finer k-mesh than the energies' moved an energy of adsorption by up to 0.01 eV (0.5%), a wider cell (where the site was the same) by 0.01 eV (0.6%), and more held layers by 0.07 eV (3.3%), where the percentages are of those energies' mean size.", "method": "Plane-wave PAW DFT. rev-vdW-DF2 made the structures and vibrations, from starts that learned potentials proposed, and r²SCAN+rVV10, optB88-vdW and RPBE are single points on those structures. optB88-vdW is close kin to rev-vdW-DF2, so their agreement shows little, and RPBE has no dispersion, so it binds large fragments too weakly. A star marks what is adsorbed. Each fragment is alone in its cell on a clean face, where a film that grows is crowded and rough. Energies are electronic, with no zero-point energy unless they say so. The slab is Ru64, with its lowest 32 atoms held, in a cell of 1.02 nm² by 25 Å, with a dipole correction. Its k-mesh is 2×2 shifted for structures and 3×3 shifted for energies, which are extrapolated from a Gaussian smearing of 0.2 eV. Each energy had a search for lower electronic states. rev-vdW-DF2's also tested for a magnet, and the other methods have spin only where it found one. Free molecules and solids were relaxed in rev-vdW-DF2 too, in cells and meshes of their own, and each method has one cutoff for them and the slab. Atoms count as bonded within 1.22 times the sum of their covalent radii plus 0.1 Å, and hollows of different stacking aren't told apart. Wavenumbers are with the slab held still, so by the reduced mass the stretch of a bond to one of its atoms is too low, by up to about half where that atom is much the lighter.", "search": "The learned potential PET-MAD relaxed 112 starts, which were made by docking it at random sites. It then tried 96 changes to the lowest. Another learned potential relaxed 144 more starts. DFT relaxed 4 of the proposed structures.", "known_errors": ["Against 9 binding energies of H, O and small molecules on Ru, Rh and Ir, derived from measurements, the mean absolute error was 0.33 eV (29% of the mean size) in rev-vdW-DF2, 0.49 (43%) in r²SCAN+rVV10, 0.33 (29%) in optB88-vdW and 0.29 (25%) in RPBE. In rev-vdW-DF2, all of them were too strong. RPBE's error is mostly that of NH₃ and two alkanes, which it binds too weakly or not at all. In rev-vdW-DF2, 7 differences between them of over 0.2 eV (0.61 on average) were 25% off, and 100% had the right sign. So rev-vdW-DF2 missed our pass mark (0.2 eV and 25%, with differences under 50% off and 85% right in sign). Trends between faces are barely tested. No measured case had a halogen, a precursor or a large ligand, or was on Mo or a compound.", "A random 75 early fragments were searched again, about three times as hard and from another seed. In rev-vdW-DF2 that found a state over 0.1 eV lower (3% of a mean formation energy) in 6 of them, by at most 0.8 eV. The larger ones among them had had about 50 to 65 starts on PET-MAD, where later ones have 112."], "adsorption_energy_eV": {"reaction": "cyclo[C(CH3)CH2CH2CH2CH](g) → cyclo[C(CH3)CH2CH2CH2CH]*", "rev-vdW-DF2": -1.52, "r²SCAN+rVV10": -1.89, "optB88-vdW": -1.4, "RPBE": 0.22, "range": "2.11 eV, 168% of their mean size (0.49 eV without RPBE)", "signs": "differ, but only by RPBE's"}, "formation_energy_eV": {"reaction": "6 CH4(g) → cyclo[C(CH3)CH2CH2CH2CH]* + 7 H2(g)", "rev-vdW-DF2": 3.72, "r²SCAN+rVV10": 4.05, "optB88-vdW": 3.85, "RPBE": 6.19, "range": "2.47 eV, 55% of their mean size (0.33 eV without RPBE)", "signs": "agree"}, "desorption": {"about": "Whole, by detailed balance with an ideal gas, assuming that every collision sticks with no barrier, on 15 sites a nm². It may react sooner. The adsorbate's atoms vibrate harmonically on a rigid slab, with imaginary modes and those under 50 cm⁻¹ raised to that, which understates the entropy of what is loosely bound.", "°C": [200, 300, 400], "rev-vdW-DF2_zero_point_change_on_adsorbing_eV": -0.08, "free_energy_of_adsorption_at_10_Pa_eV": {"rev-vdW-DF2": [-0.21, 0.08, 0.36], "r²SCAN+rVV10": [-0.58, -0.29, 0.0], "optB88-vdW": [-0.08, 0.2, 0.49]}, "log10_rate_constant_per_s": {"rev-vdW-DF2": [1.7, 4.6, 6.6], "r²SCAN+rVV10": [-2.2, 1.4, 3.8], "optB88-vdW": [3.0, 5.7, 7.5], "range": [5.2, 4.3, 3.7]}, "unbound_at_this_structure_or_too_weakly_bound_for_a_rate_in": ["RPBE"]}, "in_rev-vdW-DF2": {"bonded": "C to 1 Ru; C to 2 Ru; H to 1 Ru (×2)", "bonds_to_the_slab_Å": {"C5–Ru(s)": [2.19], "C6–Ru(s)": [2.21, 2.4], "H7–Ru(s)": [2.0], "H10–Ru(s)": [2.01]}, "own_bonds_Å": {"C1–C5": 1.51, "C5–C6": 1.46, "C6–H7": 1.14, "C6–C8": 1.53, "C8–C11": 1.53, "C5–C14": 1.53, "C11–C14": 1.53}, "bader_charge_e": -0.24, "bader_charges_e": {"C1": 0.01, "C5": -0.09, "C6": -0.23, "C8": -0.01, "C11": 0.03, "C14": 0.04}, "work_function_eV": {"clean": 5.3, "with_it": 4.13}, "d_band_centre_of_the_bonded_atoms_when_clean_eV": -1.46, "largest_move_of_a_slab_atom_Å": 0.14, "wavenumbers_cm-1": "69 84 111 185 195 203 265 310 320 386 470 559 601 769 804 827 866 888 939 957 993 1014 1048 1076 1130 1141 1168 1184 1228 1244 1266 1315 1325 1371 1399 1419 1436 1471 2468 2487 2661 2703 2872 2882 2919 2954 2967 2993", "poses_and_their_eV_above_it_on_the_structures_mesh": [["C to 1 Ru; C to 2 Ru; H to 1 Ru (×2)", 0.0], ["C to 1 Ru; C to 2 Ru; H to 1 Ru (×2)", 0.04], ["C to 1 Ru (×2); C to 3 Ru; H to 1 Ru", 0.15]], "structure_Å": "C1 0.00 0.00 2.71; H2 -0.82 0.49 2.11; H3 -0.40 0.00 3.74; H4 0.88 0.66 2.68; C5 0.31 -1.41 2.28; C6 -0.76 -2.31 1.88; H7 -1.81 -1.88 1.99; C8 -0.55 -3.67 2.55; H9 -1.26 -3.76 3.39; H10 -0.77 -4.62 1.97; C11 0.92 -3.66 3.01; H12 1.56 -4.11 2.22; H13 1.08 -4.26 3.91; C14 1.27 -2.17 3.19; H15 2.33 -1.96 2.99; H16 1.07 -1.86 4.23; Ru(s) 0.50 -1.78 0.13; Ru(s) -2.21 -1.82 0.03; Ru(s) -0.84 -4.19 0.00"}, "run_times": ["a search for a fragment's poses with the learned potential PET-MAD (80 atoms): 680 s on 16 vCPUs (Intel Xeon).", "relaxations with a learned potential, and not DFT (80 atoms): 26 s on one shared H100.", "rev-vdW-DF2 relaxation of a slab, 5 runs (64 to 80 atoms): 29 to 362 s each on 16 vCPUs (AMD EPYC, Intel Xeon).", "rev-vdW-DF2 single point on a slab, with a search for lower electronic states, 3 runs (64 to 80 atoms): 18 to 319 s each on 16 vCPUs (AMD EPYC).", "r²SCAN+rVV10 single point on a slab, with a search for lower electronic states, 2 runs (64 to 80 atoms): 115 to 136 s each on 16 vCPUs (AMD EPYC).", "optB88-vdW single point on a slab, with a search for lower electronic states, 2 runs (64 to 80 atoms): 35 to 207 s each on 16 vCPUs (AMD EPYC, Intel Xeon).", "RPBE single point on a slab, with a search for lower electronic states, 2 runs (64 to 80 atoms): 31 to 47 s each on 16 vCPUs (AMD EPYC).", "rev-vdW-DF2 force constants of an adsorbate by finite differences in the DFT code, 3 runs (80 atoms): 410 to 963 s each on 16 vCPUs (AMD EPYC, Intel Xeon)."]}